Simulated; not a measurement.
{"formula": "Ba2Sr6Cu3Co5O24", "space_group": "P2", "property": "magnetic ground state among collinear orders", "method": {"name": "r²SCAN+U (U = 2.3 eV on Co)", "program": "dft", "known_error": "On oxides and halides with a U in our tests, it told rightly whether a magnet has a net moment or is an antiferromagnet in 158 of 184, missed measured ordered moments by 0.3 μB on average, and gave an order to 10 of 11 that really have none. Its competing phases and elements may have used any of our builds. Put on one zero, their energies agreed within 0.13 meV per atom in nine of ten, but about one magnetic run in fifty ended in another state."}, "notes": ["The moments are spins alone, and a site's is that within a sphere whose radius is about 0.4 of its atom's shortest bond.", "A label such as Cu1 counts that element's sites, in the structure's order.", "Moments that are too large can reverse the polarisation's sign, as they do in iron.", "r²SCAN binds monovalent Cu in oxides too weakly against divalent Cu and the metal, by about 0.1 eV for each Cu atom in our test against measurement. So it makes Cu₂O unstable against CuO and Cu, though the real one is stable."], "caution": "Some of these results are doubtful; see the notes after them.", "values": {"magnetic_order": "ferrimagnetic", "kind_of_order_is_decided_in_this_method": false, "net_moment_μB_per_formula_unit": 15.61, "magnetisation_T": 0.39, "site_moments_μB": {"Cu1": -0.38, "Cu2": 0.15, "Cu3": -0.3, "Co1": 2.64, "Co2": 2.5, "Co3": 2.25, "Co4": 2.3, "Co5": 2.32, "O1": 0.06, "O2": 0.08, "O3": 0.15, "O4": 0.14, "O5": 0.03, "O9": 0.14, "O10": 0.07, "O11": 0.22, "O12": 0.12, "O13": 0.18, "O14": 0.17, "O15": 0.22}, "spin_polarisation_at_fermi_level_percent": -43, "list_of_orders": [{"order": "parallel spins on Co1, Co2, Co3, Co4 and Co5 with Cu1 and Cu3 opposed (0.3 μB on only 2/3 of the Cu)", "energy_meV_per_magnetic_atom": 0}, {"order": "spins opposed in half of the Co1–Co4 pairs at 3.82 Å, none of the Co4–Co5 pairs at 3.86 Å, none of the Co2–Co3 pairs at 3.87 Å, none of the Co2–Co4 pairs at 3.89 Å and none of the Co2–Co3 pairs at 3.93 Å", "energy_meV_per_magnetic_atom": 14.9}, {"order": "spins opposed in none of the Co1–Co4 pairs at 3.82 Å, none of the Co4–Co5 pairs at 3.86 Å, none of the Co2–Co3 pairs at 3.87 Å, none of the Co2–Co4 pairs at 3.89 Å and all of the Co2–Co3 pairs at 3.93 Å (0.3 μB on only 1/3 of the Cu)", "energy_meV_per_magnetic_atom": 37}, {"order": "spins opposed in all of the Co1–Co4 pairs at 3.82 Å, all of the Co4–Co5 pairs at 3.86 Å, all of the Co2–Co3 pairs at 3.87 Å, all of the Co2–Co4 pairs at 3.89 Å and all of the Co2–Co3 pairs at 3.93 Å (0.4 μB on Cu)", "energy_meV_per_magnetic_atom": 157}]}, "structure": {"cell": {"a": 7.637, "b": 7.794, "c": 7.772, "beta": 90.02}, "sites": [["Ba", "2e", 0.2483, 0.0002, 0.2499], ["Sr", "2e", 0.2477, 0.5059, 0.2494], ["Sr", "2e", 0.2492, 0.5053, 0.7504], ["Sr", "2e", 0.2487, 0.9978, 0.7502], ["Cu", "1a", 0, 0.2537, 0], ["Cu", "1a", 0, 0.7508, 0], ["Cu", "1b", 0, 0.7519, 0.5], ["Co", "1b", 0, 0.2567, 0.5], ["Co", "1c", 0.5, 0.2537, 0], ["Co", "1c", 0.5, 0.7496, 0], ["Co", "1d", 0.5, 0.2545, 0.5], ["Co", "1d", 0.5, 0.7501, 0.5], ["O", "1a", 0, 0.002, 0], ["O", "1a", 0, 0.5025, 0], ["O", "1b", 0, 0.5044, 0.5], ["O", "1b", 0, 1.0022, 0.5], ["O", "1c", 0.5, -0.0005, 0], ["O", "1c", 0.5, 0.5037, 0], ["O", "1d", 0.5, 0.0008, 0.5], ["O", "1d", 0.5, 0.5032, 0.5], ["O", "2e", 0.0062, 0.258, 0.7513], ["O", "2e", 0.0055, 0.7447, 0.7499], ["O", "2e", 0.2371, 0.2573, 0.499], ["O", "2e", 0.2598, 0.748, 0.5028], ["O", "2e", 0.2589, 0.7472, 0.9971], ["O", "2e", 0.2635, 0.257, 0.9982], ["O", "2e", 0.4957, 0.2559, 0.7297], ["O", "2e", 0.4981, 0.7453, 0.7514]], "relaxed_in": "r²SCAN+U (U = 2.3 eV on Co)", "starting_structure": "a calculated one from the Materials Project"}, "ground_state": {"method": "r²SCAN+U", "program": "dft", "energy_above_hull_meV_per_atom": 120}, "notes_on_the_results": {"notes": ["A second start reached a lower form with another magnetic state, so the kind of order isn't decided.", "By their coarse meshes of k-points, the list's energies can be several meV off.", "The polarisation is averaged over about 0.1 eV, and is negative since it favours the minority spin.", "Started from a learned potential's guess instead, DFT relaxes the crystal into another form, with space group P2 and 11.62 Å³ per atom, which is 5 meV per atom lower, and which the energy above the hull doesn't count. That form is antiferromagnetic, with moments of up to 2.65 μB within atomic spheres.", "The pairs that O bridges at over 140° are Co–O–Cu at 3.82 to 3.93 Å (177 to 180°), 4/5 opposed; Co–O–Co at 3.82 to 3.93 Å (178 to 180°), all parallel; and Cu–O–Cu at 3.88 Å (176 to 180°) and 3.92 Å (180°), all opposed.", "This is the lowest state found from 51 collinear starts. The list's distances and energies, per Co, are from rougher runs with fewer k-points, on the structure relaxed from parallel spins. With the two compared states relaxed and with the full k-points, the best other state whose large spins aren't parallel lies 6.8 meV per Co higher. The list leaves out further states, from +38 up.", "The electrons with a U may settle in several states, and this is the lowest that a search found in this cell.", "The crystal comes out as a metal with its U, which suits insulators: a U favours moments, and an order of charges or orbitals that would open a gap can be missed."]}}